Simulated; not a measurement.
{"fragment": "CF3C(O)CCO", "formula": "C4O2F3", "face": "Cu(111)", "about": "Part of a network of reactions for the thermal atomic layer deposition of Cu on itself. The slab was cut from the crystal at rev-vdW-DF2's lattice (a = 3.608 Å), and is 6.2 Å thick, with its lowest 50% of atoms held. In rev-vdW-DF2's tests of this slab with Cl, CO and an adatom, a finer k-mesh than the energies' moved an energy of adsorption by up to 0.02 eV (1.4%), a wider cell (where the site was the same) by 0.03 eV (2.2%), and more held layers by 0.04 eV (3.0%), where the percentages are of those energies' mean size.", "method": "Plane-wave PAW DFT. rev-vdW-DF2 made the structures and vibrations, from starts that learned potentials proposed, and r²SCAN+rVV10, optB88-vdW and RPBE are single points on those structures. optB88-vdW is close kin to rev-vdW-DF2, so their agreement shows little, and RPBE has no dispersion, so it binds large fragments too weakly. A star marks what is adsorbed. Each fragment is alone in its cell on a clean face, where a film that grows is crowded and rough. Energies are electronic, with no zero-point energy unless they say so. The slab is Cu64, with its lowest 32 atoms held, in a cell of 0.90 nm² by 25 Å, with a dipole correction. Its k-mesh is 2×2 shifted for structures and 4×4 shifted for energies, which are extrapolated from a Gaussian smearing of 0.2 eV. Each energy had a search for lower electronic states. rev-vdW-DF2's also tested for a magnet, and the other methods have spin only where it found one. Free molecules and solids were relaxed in rev-vdW-DF2 too, in cells and meshes of their own, and each method has one cutoff for them and the slab. Atoms count as bonded within 1.22 times the sum of their covalent radii plus 0.1 Å, and hollows of different stacking aren't told apart. Wavenumbers are with the slab held still, so by the reduced mass the stretch of a bond to one of its atoms is too low, by up to about half where that atom is much the lighter.", "search": "The learned potential PET-MAD relaxed 112 starts, which were made by docking it at random sites. It then tried 96 changes to the lowest. Another learned potential relaxed 144 more starts. DFT relaxed 5 of the proposed structures.", "known_errors": ["Against 9 binding energies of H, O and small molecules on Ru, Rh and Ir, derived from measurements, the mean absolute error was 0.33 eV (29% of the mean size) in rev-vdW-DF2, 0.49 (43%) in r²SCAN+rVV10, 0.33 (29%) in optB88-vdW and 0.29 (25%) in RPBE. In rev-vdW-DF2, all of them were too strong. RPBE's error is mostly that of NH₃ and two alkanes, which it binds too weakly or not at all. In rev-vdW-DF2, 7 differences between them of over 0.2 eV (0.61 on average) were 25% off, and 100% had the right sign. So rev-vdW-DF2 missed our pass mark (0.2 eV and 25%, with differences under 50% off and 85% right in sign). Trends between faces are barely tested. No measured case had a halogen, a precursor or a large ligand, or was on Mo or a compound.", "A random 75 early fragments were searched again, about three times as hard and from another seed. In rev-vdW-DF2 that found a state over 0.1 eV lower (3% of a mean formation energy) in 6 of them, by at most 0.8 eV. The larger ones among them had had about 50 to 65 starts on PET-MAD, where later ones have 112."], "formation_energy_eV": {"reaction": "2 H2O(g) + 4 CH4(g) + 3 HF(g) → CF3C(O)CCO* + 11.5 H2(g)", "rev-vdW-DF2": 7.85, "r²SCAN+rVV10": 8.32, "optB88-vdW": 7.56, "RPBE": 9.65, "range": "2.09 eV, 25% of their mean size (0.76 eV without RPBE)", "signs": "agree"}, "in_rev-vdW-DF2": {"bonded": "C to 2 Cu; O to 1 Cu", "bonds_to_the_slab_Å": {"C3–Cu(s)": [2.16, 2.16], "O5–Cu(s)": [2.04]}, "own_bonds_Å": {"O1–C2": 1.16, "C2–C3": 1.34, "C3–C4": 1.43, "C4–O5": 1.25, "C4–C6": 1.55, "C6–F7": 1.33, "C6–F8": 1.36, "C6–F9": 1.36}, "bader_charge_e": -0.55, "bader_charges_e": {"O1": -1.06, "C2": 0.87, "C3": -0.1, "C4": 0.92, "O5": -1.09, "C6": 1.77, "F7": -0.62, "F8": -0.62, "F9": -0.62}, "work_function_eV": {"clean": 5.02, "with_it": 5.23}, "d_band_centre_of_the_bonded_atoms_when_clean_eV": -2.44, "largest_move_of_a_slab_atom_Å": 0.12, "wavenumbers_cm-1": "19 24 44 46 93 113 121 138 171 266 274 378 434 493 522 558 609 648 702 755 1044 1067 1139 1205 1342 1526 2080", "poses_and_their_eV_above_it_on_the_structures_mesh": [["C to 2 Cu; O to 1 Cu", 0.0], ["C to 1 Cu; O to 1 Cu", 0.01], ["C to 2 Cu; O to 1 Cu", 0.02]], "structure_Å": "O1 0.00 0.00 3.07; C2 -0.89 0.53 2.54; C3 -1.90 1.11 1.88; C4 -2.96 1.73 2.60; O5 -3.94 2.30 2.08; C6 -2.93 1.72 4.15; F7 -3.98 2.34 4.68; F8 -2.92 0.44 4.61; F9 -1.80 2.32 4.61; Cu(s) -2.52 0.03 0.12; Cu(s) -1.26 2.20 0.12; Cu(s) -3.92 2.28 0.03"}, "run_times": ["a search for a fragment's poses with the learned potential PET-MAD (73 atoms): 735 s on 16 vCPUs (AMD EPYC).", "relaxations with a learned potential, and not DFT (73 atoms): 37 s on one shared H100.", "rev-vdW-DF2 relaxation of a slab, 6 runs (64 to 73 atoms): 33 to 359 s each on 16 vCPUs (AMD EPYC, Intel Xeon).", "rev-vdW-DF2 single point on a slab, with a search for lower electronic states, 4 runs (64 to 73 atoms): 22 to 1,476 s each on 16 vCPUs (AMD EPYC, Intel Xeon).", "r²SCAN+rVV10 single point on a slab, with a search for lower electronic states, 2 runs (64 to 73 atoms): 210 to 324 s each on 16 vCPUs (AMD EPYC, Intel Xeon).", "optB88-vdW single point on a slab, with a search for lower electronic states, 2 runs (64 to 73 atoms): 73 to 82 s each on 16 vCPUs (AMD EPYC, Intel Xeon).", "RPBE single point on a slab, with a search for lower electronic states, 2 runs (64 to 73 atoms): 50 to 199 s each on 16 vCPUs (AMD EPYC, Intel Xeon).", "rev-vdW-DF2 force constants of an adsorbate by finite differences in the DFT code, 2 runs (73 atoms): 435 to 1,108 s each on 16 vCPUs (AMD EPYC, Intel Xeon)."]}